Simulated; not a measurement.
{"fragment": "WO2Cl2", "formula": "WO2Cl2", "covered_by": "CH3*, 6 in the cell, or 4.8 a nm²", "face": "tetragonal WSi₂(112)", "about": "Part of a network of reactions for the thermal atomic layer deposition of WSi2 on itself. The slab was cut from the crystal at rev-vdW-DF2's lattice (a = 3.226, c = 7.858 Å), and is 8.4 Å thick, with its lowest 57% of atoms held and Si outermost. In rev-vdW-DF2 it had the lowest surface energy of 19 endings of 9 low-index faces that aren't polar, each in its smallest cell, at chemical potentials midway between those of the film's equilibria with its two neighbouring solids. In rev-vdW-DF2's tests of this slab with Cl, CO and an adatom, a finer k-mesh than the energies' moved an energy of adsorption by up to 0.005 eV (0.3%), a wider cell (where the site was the same) by 0.04 eV (2.4%), and more held layers by 0.09 eV (5.5%), where the percentages are of those energies' mean size. Its outer atoms shift off their symmetric places, in patterns that lie within 0.02 eV a cell of one another. The film is taken to be this form of the crystal, though it may grow in another, or be amorphous.", "method": "Plane-wave PAW DFT in our DFT code. rev-vdW-DF2 made the structures and vibrations, from starts that learned potentials proposed, and r²SCAN+rVV10, optB88-vdW and RPBE are single points on those structures. optB88-vdW is close kin to rev-vdW-DF2, so their agreement shows little. RPBE has no dispersion, so it binds large fragments too weakly, to the slab and to each other. A star marks what is adsorbed. Energies are electronic, with no zero-point energy unless they say so. PET-MAD ran with D3 dispersion. The slab is W24Si60, with its lowest 48 atoms held, in a cell of 1.24 nm² by 27.5 Å, with a dipole correction. Its k-mesh is 2×2 shifted for structures and 3×3 for energies, which are extrapolated from a Gaussian smearing of 0.2 eV. Each energy had a search for lower electronic states. rev-vdW-DF2's also tested for a magnet, and the other methods have spin only where it found one. In a bond or a structure the slab's atoms are marked (s) and the layer's (l), and z is from the slab's highest atom under the layer alone. Atoms count as bonded within 1.22 times the sum of their covalent radii plus 0.1 Å, and hollows of different stacking aren't told apart. Wavenumbers are with the slab held still, so by the reduced mass the stretch of a bond to one of its atoms is too low, by up to about half where that atom is much the lighter. The layer is held still too, so the stretch of a heavy atom's bond to one of its light atoms can be several times too low. The layer's copies are spectators, and whatever the equation names is added to them. Every structure has that same count, which stay whole on the slab but are arranged anew, and its energy is taken against the layer alone, as its own search arranged it, which needn't be the lowest way. What is added can squeeze the spectators into the rest of a small cell, which can cost more than on a wide face at this coverage. Only a metal atom that is added, bare or in a complex, may bond to spectators, and not if one of its ligands is their like. Any other bond to one counts as another species, and so as another step. Whether such a layer would form, or last at a process's temperature, isn't tested here.", "the_layer_alone_in_rev-vdW-DF2": {"copies_by_their_bonds": {"C to 1 Si": 6}}, "known_errors": ["Against 9 binding energies of H, O and small molecules on Ru, Rh and Ir, derived from measurements, the mean absolute error was 0.33 eV (29% of the mean size) in rev-vdW-DF2, 0.49 (43%) in r²SCAN+rVV10, 0.33 (29%) in optB88-vdW and 0.29 (25%) in RPBE. In rev-vdW-DF2, all of them were too strong. RPBE's error is mostly that of NH₃ and two alkanes, which it binds too weakly or not at all. In rev-vdW-DF2, 7 differences between them of over 0.2 eV (0.61 on average) were 25% off, and 100% had the right sign. So rev-vdW-DF2 missed our pass mark (0.2 eV and 25%, with differences under 50% off and 85% right in sign). Trends between faces are barely tested. No measured case had a halogen, a precursor or a large ligand, or was on Mo or a compound.", "In all 26 whole reactions that were checked against tabulated enthalpies (of metal halides, carbonyls and RuO₄), all four methods put the way from the gaseous precursor to the film too far uphill, by a mean 1.6 to 1.9 eV a molecule (47% to 57% of the mean size). Their spread doesn't show this error, and how it's shared among the steps is unknown.", "That check is of clean faces. Among spectators only two values were checked, water's binding among O on Ru and CO's barrier to burning among O on Rh (with 0.44 of a layer, against the measured 0.5), and the mean absolute error was 0.18 eV (20% of the mean size) in rev-vdW-DF2, 0.33 (37%) in r²SCAN+rVV10, 0.18 (21%) in optB88-vdW and 0.27 (30%) in RPBE. These are too few for a pass.", "A lower arrangement may exist. A fragment that is no step's reactant has seldom had such a start.", "Of 161 random states and tops on covered faces, a search twice as long from another seed found one lower by over 0.1 eV for 29 (18%), by 1.12 eV at most, and only a higher one for 25. It found one for 1 of the 2 that had none.", "In 14 random cases with no spin in the narrower cells, VASP's r²SCAN+rVV10 gave the saddles' heights over their two ends within 0.008 eV of this program's on average (1.0% of their mean size), and 0.04 eV at worst."], "search": "The learned potential PET-MAD relaxed 56 starts, and then 48 changes to the lowest. The starts brought the free molecule down onto the layer or into a hole in it, or took its poses from the clean face, so a lower form may lie behind a barrier. Another learned potential relaxed the lowest again. DFT relaxed 6 of the proposed structures.", "reaction": "WO2Cl2(g) → WO2Cl2*", "its_energy_eV": {"covered": {"rev-vdW-DF2": -1.14, "r²SCAN+rVV10": -1.45, "optB88-vdW": -1.27, "RPBE": 1.35, "range": "2.80 eV, 215% of their mean size (0.31 eV without RPBE)", "signs": "differ, but only by RPBE's"}, "clean": {"rev-vdW-DF2": -2.94, "r²SCAN+rVV10": -3.32, "optB88-vdW": -2.98, "RPBE": -1.45}}, "rise_from_the_clean_face_eV": {"rev-vdW-DF2": 1.8, "r²SCAN+rVV10": 1.88, "optB88-vdW": 1.71, "RPBE": 2.81, "range": "1.10 eV, 54% of their mean size (0.17 eV without RPBE)", "signs": "agree"}, "entrance": {"about": "A rough estimate of what it costs to get through the layer. PET-MAD pressed the molecule through the layer onto the slab and lifted it off in several ways, and DFT relaxed only the highest point of the lowest one or two, with the height of its centre held and springs that keep its bonds from stretching far, which can raise it. A point whose layer then moved by over 0.8 Å is passed over, so the easiest way in may be lower. It lay 3.0 Å from the slab. That is no saddle, it includes any rearranging of the layer, and the factor has no entropy. The layer moved by up to 0.7 Å in that relaxation, so a point further in may lie higher.", "above_the_free_molecule_eV": {"rev-vdW-DF2": 0.41, "r²SCAN+rVV10": 0.37, "optB88-vdW": 0.22, "RPBE": 1.95, "range": "1.73 eV, 235% of their mean size (0.19 eV without RPBE)", "signs": "agree"}, "°C": [200, 300, 400], "log10_Boltzmann_factor": {"rev-vdW-DF2": [-4.4, -3.6, -3.1], "r²SCAN+rVV10": [-4.0, -3.3, -2.8], "optB88-vdW": [-2.3, -1.9, -1.6], "RPBE": [-20.7, -17.1, -14.6], "range": [18.4, 15.2, 13.0], "range_without_RPBE": [2.1, 1.7, 1.5]}}, "in_rev-vdW-DF2": {"bonded": "W to 2 Si and 1 W; O to 1 Si (×2)", "bonded_on_the_clean_face": "W to 3 Si and 1 W; O to 1 Si (×2)", "bonds_to_the_slab_Å": {"W1–W(s)": [2.52], "W1–Si(s)": [2.75, 2.82], "O4–Si(s)": [1.7], "O5–Si(s)": [1.7]}, "own_bonds_Å": {"W1–Cl2": 2.34, "W1–Cl3": 2.35, "W1–O4": 1.94, "W1–O5": 1.95}, "bader_charge_e": -2.0, "bader_charges_e": {"W1": 1.73, "Cl2": -0.53, "Cl3": -0.53, "O4": -1.33, "O5": -1.34}, "work_function_eV": {"the_layer_alone": 4.12, "with_it": 4.61}, "to_the_nearest_spectators_Å": ["O5–H(l) 2.37", "O4–H(l) 2.40", "Cl3–H(l) 2.75"], "structure_Å": "W1 0.00 0.00 1.29; Cl2 1.25 -1.81 2.09; Cl3 -1.31 1.69 2.26; O4 -1.55 -1.14 1.53; O5 1.59 1.09 1.63; W(s) 0.03 -0.01 -1.22; Si(s) 2.18 1.30 0.05; Si(s) -1.96 -1.33 -0.10; H(l) 1.14 3.32 2.28; H(l) -3.66 -2.01 2.26; H(l) -4.03 1.36 2.45"}, "doubts": ["Some of these results are doubtful; see the notes after them."], "notes_on_the_results": {"doubts": ["WO2Cl2*, with the layer, moves an atom of the slab by about 1.64 Å, so it doesn't simply lie on the face as that was cut.", "On PET-MAD 13 of 112 starts of WO2Cl2* on the clean face broke up, so it may split as it lands. Its state is only the lowest that stayed whole."]}, "run_times": ["a search for a fragment's layers with the learned potential PET-MAD (156 atoms): 7,983 s on 16 vCPUs (AMD EPYC).", "anneals by molecular dynamics, and relaxations with a learned potential, and not DFT (108 atoms): 103 s on one shared H100.", "relaxations with a learned potential, and not DFT, 2 runs (108 to 113 atoms): 1 to 2 s each on one shared H100.", "rev-vdW-DF2 relaxation of a slab in our DFT code, 8 runs (108 to 113 atoms): 119 to 872 s each on 16 vCPUs (AMD EPYC, Intel Xeon).", "rev-vdW-DF2 single point on a slab in our DFT code, with a search for lower electronic states, 5 runs (108 to 113 atoms): 53 to 376 s each on 16 vCPUs (AMD EPYC, Intel Xeon).", "a search for a fragment's poses with the learned potential PET-MAD (89 atoms): 1,208 s on 16 vCPUs (AMD EPYC).", "a search for a fragment's poses among spectators with the learned potential PET-MAD (113 atoms): 1,753 s on 16 vCPUs (Intel Xeon).", "r²SCAN+rVV10 single point on a slab in our DFT code, with a search for lower electronic states, 3 runs (108 to 113 atoms): 257 to 482 s each on 16 vCPUs (Intel Xeon).", "optB88-vdW single point on a slab in our DFT code, with a search for lower electronic states, 3 runs (108 to 113 atoms): 39 to 102 s each on 16 vCPUs (AMD EPYC, Intel Xeon).", "RPBE single point on a slab in our DFT code, with a search for lower electronic states, 3 runs (108 to 113 atoms): 44 to 74 s each on 16 vCPUs (Intel Xeon).", "rev-vdW-DF2 force constants of an adsorbate by finite differences in our DFT code (113 atoms): 569 s on 16 vCPUs (Intel Xeon).", "rev-vdW-DF2 relaxation with a molecule's height held in our DFT code, with the learned potential PET-MAD choosing the steps, 2 runs (113 atoms): 165 to 226 s each on 16 vCPUs (Intel Xeon)."]}